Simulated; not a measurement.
{"formula": "Ho(SeO3)F", "space_group": "P2_1/c", "property": "lattice thermal conductivity", "of": {"temperature_K": 600}, "method": {"name": "the phonons' Boltzmann equation with three-phonon, four-phonon and isotope scattering, and wave-like tunnelling between branches, on forces from r²SCAN", "program": "Our DFT code, phono3py 4.13 and FourPhonon 1.3, with our own scripts for the force constants", "known_error": "In our test of r²SCAN near 300 K on 7 crystals with such strongly damped phonons, it was typically a factor of 1.4 from the measured value, and mostly too low."}, "notes": ["The crystal is taken as perfectly ordered, and any mixing of its elements on one kind of site, as in a solid solution, would usually lower the conductivity, and greatly if their masses differ widely.", "The conductivity is a mean over directions, for the perfect lattice as it is at 0 K, whether or not that survives to this temperature.", "The force constants were fitted to the forces in 70 randomly displaced supercells, with Born charges found by perturbation theory in our DFT code with r²SCAN.", "The strongest bonds set the cubic forces' share, which says little of a loosely held atom.", "The carriers' medians are weighted by the heat that each mode carries, and that of the free path needn't be the product of the other two. These medians follow whichever modes still carry the heat, so more scattering can raise them.", "Branches are counted from the lowest at each wavevector.", "The phonons' mesh has 245 wavevectors, and a listed mode's share of the heat is that of all its equivalent wavevectors together. The modes nearest Γ also stand for the longer waves that the mesh misses, so their shares, and those of the lowest frequencies, depend on the mesh.", "Tunnelling between branches is in the conductivity, and is left out of the shares of the heat and of the medians.", "The 4f levels of Ho, which scatter phonons and hold heat in a real crystal, are left out.", "Wavevectors q are in the reciprocal axes of the conventional cell.", "Our tests of these vibrations against measurement had no crystal with a partly filled 4f shell in the core.", "The remaining notes are on the crystal's structure and ground state.", "Ho is calculated as trivalent, with its 4f electrons held in the core, so their moment and levels are left out. Its PAW file is pslibrary's, regenerated with an added f projector that was set by agreement with VASP.", "The gap in r²SCAN is usually too narrow, but the 4f levels that are left out, above all Pr's and Tb's, can really lie inside a wide gap, and make the real one narrower still."], "caution": "Some of these results are doubtful; see the notes after them.", "structure": {"cell": {"a": 6.551, "b": 6.869, "c": 7.139, "beta": 98.76}, "sites": [["Ho", "4e", 0.1386, 0.141, 0.3241], ["Se", "4e", 0.353, 0.6183, 0.2898], ["O", "4e", 0.1755, 0.0322, 0.649], ["O", "4e", 0.178, 0.6943, 0.7803], ["O", "4e", 0.4854, 0.1849, 0.3606], ["F", "4e", 0.1649, 0.1169, 0.0247]], "relaxed_in": "r²SCAN", "starting_structure": "a calculated one from the Materials Project"}, "values": {"conductivity_W_per_m_K": 1.7, "conductivity_by_axis_W_per_m_K": {"a": 2.0, "b": 1.6, "c": 1.5}, "principal_conductivities_W_per_m_K": [1.4, 1.6, 2.0], "isotopically_pure_conductivity_W_per_m_K": 1.7, "conductivity_in_100_nm_grains_W_per_m_K": 1.5, "conductivity_by_axis_within_one_100_nm_grain_W_per_m_K": {"a": 1.7, "b": 1.4, "c": 1.4}, "frequency_below_which_heat_is_carried_in_100_nm_grains_cm-1": {"50%": 54, "90%": 276}, "percent_of_heat_by_the_lowest_three_branches_in_100_nm_grains": 66, "lattice_thermal_diffusivity_mm2_per_s": 0.58, "isochoric_heat_capacity_MJ_per_m3_K": 2.91, "heat_carriers": {"median_free_path_nm": 11, "median_speed_km_per_s": 2.3, "median_lifetime_ps": 3.8, "percent_of_heat_capacity_that_carries_half_the_heat": 0.66}, "frequency_below_which_heat_is_carried_cm-1": {"50%": 51, "90%": 211}, "percent_of_heat_by_frequency_cm-1": {"0 to 50": 48, "50 to 100": 33, "100 to 150": 7, "150 to 200": 2, "200 to 250": 1, "250 to 300": 1, "300 to 350": 1, "350 to 400": 0, "400 to 450": 1, "450 to 500": 2, "over 500": 5}, "percent_of_heat_by_branch": {"1": 27, "2": 22, "3": 22, "4": 3, "5": 3, "6": 1, "7 to 72": 21}, "modes_that_carry_the_most_heat": [{"branch": 3, "at": "q = (1/7, 0, 0)", "equivalent_wavevectors": 2, "frequency_cm-1": 41, "speed_km_per_s": 5.2, "lifetime_ps": 10, "percent_of_heat": 3.9}, {"branch": 3, "at": "q = (1/7, 1/7, 0)", "equivalent_wavevectors": 4, "frequency_cm-1": 47, "speed_km_per_s": 4.6, "lifetime_ps": 6.6, "percent_of_heat": 3.4}, {"branch": 1, "at": "q = (0, 1/7, 0)", "equivalent_wavevectors": 2, "frequency_cm-1": 17, "speed_km_per_s": 2.5, "lifetime_ps": 38, "percent_of_heat": 3.0}, {"branch": 2, "at": "q = (1/7, 0, 0)", "equivalent_wavevectors": 2, "frequency_cm-1": 19, "speed_km_per_s": 2.5, "lifetime_ps": 28, "percent_of_heat": 2.5}, {"branch": 1, "at": "q = (1/7, 0, 0)", "equivalent_wavevectors": 2, "frequency_cm-1": 16, "speed_km_per_s": 2.1, "lifetime_ps": 38, "percent_of_heat": 2.4}, {"branch": 1, "at": "q = (0, 1/7, 1/5)", "equivalent_wavevectors": 4, "frequency_cm-1": 26, "speed_km_per_s": 2.2, "lifetime_ps": 15, "percent_of_heat": 2.2}, {"branch": 1, "at": "q = (0, 0, 1/5)", "equivalent_wavevectors": 2, "frequency_cm-1": 20, "speed_km_per_s": 2.0, "lifetime_ps": 27, "percent_of_heat": 2.2}, {"branch": 3, "at": "q = (1/7, 0, −1/5)", "equivalent_wavevectors": 2, "frequency_cm-1": 52, "speed_km_per_s": 4.5, "lifetime_ps": 6.3, "percent_of_heat": 2.1}], "heat_capacity_weighted_anharmonic_linewidth_percent_of_frequency": 4.9, "cubic_forces_at_classical_thermal_displacements_percent_of_harmonic": 21, "four_phonon_percent_of_heat_carrying_phonons_scattering": 12, "tunnelling_percent_of_conductivity": 25}, "ground_state": {"method": "r²SCAN", "program": "our DFT code", "energy_above_hull_meV_per_atom": 0, "magnetic_order_without_4f_moments": "none"}, "notes_on_the_results": {"notes": ["The direction of the lowest principal value lies 17° from the normal to a and b.", "The conductivity would be 10% higher without four-phonon scattering, and unchanged in the relaxation-time approximation.", "Our own correction for the longest sound waves, which phono3py's mesh samples poorly, gives 12% of the conductivity.", "The grains' walls are taken to scatter every phonon. The conductivity in grains includes 0.42 W/(m K) of tunnelling, which was calculated again with the walls' scattering added to the modes' widths. The values by axis within one grain include tunnelling.", "Tunnelling isn't calculated again for the mean values without four-phonon scattering and with one isotope of each element, but is held at 0.42 W/(m K).", "By the fitted force constants, the lowest optical mode at Γ is 61 cm⁻¹, moving the atoms mostly along a, with 56% of its kinetic energy on Ho, 30% on Se and 12% on O; and the lowest mode of the waves that double the cell, at q = (1/2, 0, 0), is 42 cm⁻¹, moving the atoms mostly along b, with 63% of its kinetic energy on Ho, 16% on Se and 12% on O. A mode can be low because its atoms are heavy, so these shares needn't show which atom is held most loosely.", "At 600 K its phonons are strongly damped. Heat then also shifts their frequencies, which is left out, and can change the value by a third or more.", "A separate calculation of its harmonic spectrum, by frozen waves, found no imaginary mode at its own wavevectors.", "The remaining notes are on the crystal's structure and ground state.", "Learned potentials relaxed some other structures of this formula and put them higher, and DFT didn't calculate them, so one may still be lower."]}, "run_times": {"this_property": ["Drawing of randomly displaced supercells: 4 s on 4 vCPUs (AMD EPYC).", "Our DFT code, r²SCAN single point, 74 runs: from 9 s (72 atoms, 4 k-points) to 43 s (120 atoms, 2×2×2 k-mesh) on 16 vCPUs (AMD EPYC), summing to 23 min.", "Our DFT code, r²SCAN DFPT permittivity and Born charges with their ground state (24 atoms, 36 k-points): 2.7 min on 16 vCPUs (AMD EPYC).", "phono3py and FourPhonon, phonon Boltzmann transport with three-phonon scattering and randomly sampled four-phonon processes, after a fit of force constants to given forces (24 atoms, 245 three-phonon q-points): 10 min on 16 vCPUs (AMD EPYC).", "Together these used 9.7 vCPU-hours."]}}